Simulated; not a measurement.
{"material": "amorphous SiO₂/largely crystalline HfO₂ with an oxide layer of 50% La and 50% Pr", "family": "dipole layers between amorphous silica and largely crystalline hafnia", "design": {"dopant": "Pr", "codopant": "La", "share": 50}, "added_cations_1e14_per_cm2": {"La": 3.63, "Pr": 3.63}, "method": "Learned potentials made this structure. NEP89 quenched the two films, and PET-MAD relaxed them, and then, with every mass set to 25 u, melted the middle of the stack at 5000 K, held it at 3200 K for 4.5 ps, cooled it to 1400 K in 9 ps and then to 100 K, and relaxed it. r²SCAN in our DFT code at 500 eV (PAW, Γ point, dipole correction) then relaxed it for up to 12 steps, towards 0.12 eV/Å. Atoms tagged 0 stayed where the potentials put them, and those tagged 2 moved as one body. The undoped stacks' and crystalline oxides' values were calculated beforehand in our DFT code, with the same PAW files. A threshold shift is the vacuum step of a blank, which is the same stack with a layer of HfO₂, less this stack's. The learned potential is poor for open 4f shells, so it melted La in place of Pr, and only the DFT relaxation tells the two apart. There Pr is trivalent, with its 4f electrons held in the core, so their levels are left out of the gap.", "check_against_measurements": "This method missed its check: for six elements, differences between mean shifts were 0.32 V off, where 0.25 was allowed and predicting no change gives 0.44. That supports a large change's direction, and not its size. The other quantities are unchecked. No measured shift was compared for Pr.", "limits": "There is no silicon channel, gate metal or fixed charge, and the layer was put at the interface by hand. The potentials have no explicit long-range electrostatics. PET-MAD's energies favour large dipoles more than r²SCAN's do, so it probably exaggerates differences between layers. The slab's free faces can set its gap. The melt's height is fixed by an assumed volume for each oxide, which the added thickness mostly repeats.", "note": "This is one small glass. Its step scatters from glass to glass by 0.6 to 1.2 V, depending on the layer, so only the mean of many is a prediction. A state's shares are as our DFT code divides it among the atoms, and another division would give other shares.", "caution": "Some of these results are doubtful; see the notes after them.", "zero_of_the_shifts": "The blank only adds HfO₂ to HfO₂, which should shift nothing, yet its vacuum step lies 0.26 ± 0.05 V from that of the stack with no layer, for an unknown cause. So the zero of these shifts is unsure by about that much, and those from the blank were mostly more negative than the measured ones.", "threshold_shift_of_all_cells_V": {"mean": -0.665, "standard_error": 0.074, "cells": 126, "mean_from_the_stack_with_no_layer": -0.4}, "r2SCAN": {"vacuum_step_hafnia_less_silica_eV": 0.0, "slab_gap_eV": 4.133, "highest_filled_state_shares": {"Si": 0.0, "O": 0.95, "Hf": 0.04, "La": 0.0, "Pr": 0.0}, "lowest_empty_state_shares": {"Si": 0.19, "O": 0.69, "Hf": 0.01, "La": 0.05, "Pr": 0.05}, "threshold_shift_V": -1.396, "largest_force_left_eV_per_angstrom": 0.659, "dopants": {"La": {"effective_coordination_number": 4.8, "oxygen_bond_angstrom": 2.396, "share_of_its_oxygens_on_Si": 0.2, "share_of_its_oxygens_on_Hf": 0.53}, "Pr": {"effective_coordination_number": 5.24, "oxygen_bond_angstrom": 2.374, "share_of_its_oxygens_on_Si": 0.33, "share_of_its_oxygens_on_Hf": 0.48}}, "Si_O_Si_bridges": 45, "oxygens_on_one_Si": 6, "O_O_bonds": 0}, "structure_from_the_learned_potentials": {"cell_angstrom": [10.5, 10.5, 29.0], "elements": "Si O O Si O O O O O O O O O O Si O O O O Si O Si O Si O O O Si O O Si O Si Si O O O O O Si O O Si Si Si Si Si O O O O O O Si Si O O O Si Si Si Si O O O O O O Si Si O O O O Hf O O Hf Hf O O Hf O O O O O Hf Hf O O Hf Hf O O Hf O O O O O Hf O O O Hf Hf Hf O O Hf O O O Hf O O O O O O O O Hf O Hf Hf Hf Hf O O O O O O O O Hf Hf Hf Hf O O O O O O O La La O O Pr Pr Pr O O La La Pr O O O O", "tags": "10011111001101001000000010101101100110010001010000011001001111001111100122122122222111111222112121112121222112121222112211221121211122121222111111111111111111111111", "positions_angstrom": [[5.165, 4.735, 9.452], [6.033, 1.217, 6.045], [3.886, 8.082, 8.361], [3.458, 4.994, 11.128], [2.44, 1.554, 9.728], [0.168, 7.413, 11.434], [10.453, 0.77, 8.871], [6.229, 3.836, 12.618], [4.447, 2.524, 7.771], [1.002, 2.716, 5.008], [0.266, 2.185, 11.065], [8.146, 2.429, 11.387], [8.086, 0.843, 7.73], [1.488, 7.814, 9.462], [3.244, 1.565, 8.301], [6.092, 9.52, 7.577], [2.036, 5.764, 10.99], [9.304, 9.105, 7.78], [6.905, 5.936, 5.773], [1.547, 9.244, 5.612], [5.449, 5.414, 8.024], [9.769, 4.477, 8.24], [0.288, 3.91, 7.14], [2.596, 6.413, 5.735], [6.895, 10.007, 12.164], [10.462, 9.365, 5.332], [8.518, 9.957, 10.111], [6.982, 0.121, 6.747], [3.417, 9.304, 14.898], [4.833, 5.878, 10.657], [2.14, 1.703, 5.623], [9.777, 4.538, 11.809], [3.479, 9.008, 13.309], [4.805, 9.402, 8.548], [7.857, 9.764, 5.679], [9.234, 3.426, 9.312], [1.914, 8.791, 12.822], [8.753, 5.523, 7.55], [1.642, 5.239, 5.137], [6.616, 2.935, 11.351], [5.622, 3.816, 5.872], [9.032, 7.354, 5.716], [8.516, 5.862, 5.986], [8.174, 9.191, 11.515], [4.952, 2.414, 6.221], [0.933, 1.052, 10.136], [9.152, 8.893, 6.144], [4.192, 6.049, 5.715], [2.104, 0.169, 5.071], [2.278, 7.878, 5.03], [9.487, 4.816, 5.125], [3.705, 4.029, 9.799], [1.005, 10.131, 10.917], [5.515, 5.344, 6.388], [2.284, 7.912, 8.112], [5.238, 9.674, 10.111], [2.138, 6.531, 7.29], [2.01, 1.713, 7.259], [9.089, 10.439, 8.672], [0.567, 8.95, 11.923], [0.832, 6.546, 10.21], [9.511, 3.233, 10.946], [3.814, 0.082, 8.139], [1.738, 9.137, 7.215], [0.095, 5.567, 9.217], [9.56, 9.378, 12.521], [6.37, 3.784, 9.953], [5.601, 1.62, 11.359], [5.493, 10.488, 11.498], [0.465, 4.179, 5.55], [3.65, 2.209, 5.273], [4.226, 10.316, 12.544], [7.312, 10.105, 23.926], [2.064, 3.094, 23.943], [7.616, 8.35, 19.826], [2.064, 10.098, 23.931], [4.508, 6.591, 23.992], [2.295, 8.387, 19.829], [5.937, 3.094, 22.452], [9.752, 3.098, 23.989], [7.312, 3.101, 23.919], [0.692, 10.099, 22.459], [9.753, 6.601, 23.983], [10.13, 3.072, 16.589], [8.696, 6.616, 20.225], [8.718, 10.074, 19.919], [3.361, 3.236, 19.516], [1.518, 3.49, 15.968], [7.445, 4.81, 19.844], [2.064, 6.601, 23.942], [4.508, 3.089, 23.987], [0.694, 3.1, 22.468], [2.228, 4.78, 19.912], [3.373, 2.769, 15.976], [10.077, 4.849, 22.174], [4.887, 10.1, 18.846], [2.1, 8.346, 21.979], [0.963, 9.99, 20.185], [6.229, 10.078, 20.373], [3.48, 10.083, 20.304], [7.348, 8.348, 21.974], [10.081, 6.549, 18.8], [10.075, 8.35, 22.168], [0.943, 6.628, 20.346], [2.103, 4.851, 21.986], [8.606, 8.349, 23.556], [3.356, 1.341, 23.564], [7.532, 1.374, 19.844], [3.395, 6.404, 19.553], [7.35, 4.856, 21.97], [2.372, 1.366, 19.789], [4.507, 10.091, 23.99], [8.679, 3.108, 20.088], [9.753, 10.099, 23.982], [8.603, 1.349, 23.553], [7.347, 1.35, 21.968], [8.902, 1.418, 18.262], [6.174, 6.701, 20.292], [10.076, 1.352, 22.169], [4.82, 1.342, 22.168], [3.661, 8.567, 18.244], [6.11, 2.596, 15.5], [4.826, 4.845, 22.177], [3.356, 8.341, 23.565], [6.213, 3.056, 20.261], [5.046, 6.75, 18.444], [8.604, 4.849, 23.556], [10.162, 10.135, 18.419], [5.938, 10.095, 22.457], [0.923, 3.117, 20.346], [6.087, 5.02, 18.312], [0.929, 1.384, 18.412], [2.1, 1.354, 21.98], [4.824, 8.343, 22.174], [1.002, 8.171, 18.211], [7.314, 6.6, 23.935], [1.986, 5.325, 15.567], [0.694, 6.6, 22.465], [5.943, 6.595, 22.462], [3.359, 4.842, 23.57], [10.116, 3.121, 18.633], [8.979, 8.16, 18.173], [0.404, 7.233, 14.717], [6.23, 8.456, 18.226], [1.025, 4.85, 18.29], [7.349, 10.119, 15.287], [3.67, 1.034, 18.237], [4.546, 6.743, 16.521], [2.254, 7.5, 16.198], [4.513, 2.619, 14.005], [1.129, 3.214, 14.133], [7.169, 7.267, 14.572], [8.21, 1.543, 15.992], [6.376, 6.351, 12.676], [4.991, 2.945, 17.675], [3.471, 4.466, 12.62], [6.334, 1.033, 18.187], [9.127, 8.527, 15.122], [5.675, 8.616, 15.562], [0.954, 5.317, 13.348], [9.971, 10.207, 16.436], [8.938, 4.913, 18.364], [4.48, 7.754, 13.134], [7.755, 7.668, 11.437]]}, "structure_after_r2SCAN": {"cell_angstrom": [10.5, 10.5, 29.0], "elements": "Si O O Si O O O O O O O O O O Si O O O O Si O Si O Si O O O Si O O Si O Si Si O O O O O Si O O Si Si Si Si Si O O O O O O Si Si O O O Si Si Si Si O O O O O O Si Si O O O O Hf O O Hf Hf O O Hf O O O O O Hf Hf O O Hf Hf O O Hf O O O O O Hf O O O Hf Hf Hf O O Hf O O O Hf O O O O O O O O Hf O Hf Hf Hf Hf O O O O O O O O Hf Hf Hf Hf O O O O O O O La La O O Pr Pr Pr O O La La Pr O O O O", "tags": "10011111001101001000000010101101100110010001010000011001001111001111100122122122222111111222112121112121222112121222112211221121211122121222111111111111111111111111", "positions_angstrom": [[5.0, 4.668, 9.385], [6.033, 1.217, 6.045], [3.886, 8.082, 8.361], [3.278, 4.937, 11.056], [2.413, 1.586, 9.714], [0.021, 7.535, 11.283], [10.45, 0.772, 8.856], [6.062, 3.639, 12.565], [4.447, 2.524, 7.771], [1.002, 2.716, 5.008], [0.159, 2.228, 11.007], [7.945, 2.25, 11.19], [8.086, 0.843, 7.73], [1.525, 7.802, 9.468], [3.244, 1.565, 8.301], [6.092, 9.52, 7.577], [1.875, 5.75, 11.036], [9.304, 9.105, 7.78], [6.905, 5.936, 5.773], [1.547, 9.244, 5.612], [5.449, 5.414, 8.024], [9.769, 4.477, 8.24], [0.288, 3.91, 7.14], [2.596, 6.413, 5.735], [6.958, 10.128, 12.117], [10.462, 9.365, 5.332], [8.558, 9.899, 10.104], [6.982, 0.121, 6.747], [3.41, 8.682, 14.864], [4.67, 5.792, 10.605], [2.14, 1.703, 5.623], [9.419, 4.395, 11.82], [3.562, 8.66, 13.253], [4.805, 9.402, 8.548], [7.857, 9.764, 5.679], [9.138, 3.41, 9.234], [2.03, 8.655, 12.641], [8.753, 5.523, 7.55], [1.642, 5.239, 5.137], [6.4, 2.76, 11.286], [5.622, 3.816, 5.872], [9.032, 7.354, 5.716], [8.516, 5.862, 5.986], [8.244, 9.269, 11.578], [4.952, 2.414, 6.221], [0.91, 1.08, 10.131], [9.152, 8.893, 6.144], [4.192, 6.049, 5.715], [2.104, 0.169, 5.071], [2.278, 7.878, 5.03], [9.487, 4.816, 5.125], [3.488, 4.055, 9.652], [1.036, 10.19, 10.929], [5.515, 5.344, 6.388], [2.284, 7.912, 8.112], [5.258, 9.551, 10.111], [2.138, 6.531, 7.29], [2.01, 1.713, 7.259], [9.09, 10.436, 8.674], [0.624, 8.957, 11.893], [0.761, 6.594, 10.203], [9.284, 3.128, 10.857], [3.814, 0.082, 8.139], [1.738, 9.137, 7.215], [0.048, 5.556, 9.244], [9.648, 9.478, 12.536], [6.168, 3.7, 9.923], [5.386, 1.47, 11.193], [5.469, 10.369, 11.513], [0.465, 4.179, 5.55], [3.65, 2.209, 5.273], [4.295, 10.044, 12.605], [6.791, 8.855, 23.779], [1.543, 1.844, 23.797], [7.101, 7.104, 19.699], [1.543, 8.849, 23.784], [3.986, 5.341, 23.846], [1.799, 7.121, 19.721], [5.416, 1.844, 22.305], [9.23, 1.848, 23.843], [6.79, 1.852, 23.773], [0.17, 8.85, 22.313], [9.232, 5.351, 23.836], [9.738, 1.887, 16.362], [8.197, 5.356, 20.061], [8.207, 8.856, 19.804], [2.882, 1.944, 19.582], [0.968, 2.924, 16.016], [6.967, 3.593, 19.675], [1.543, 5.351, 23.795], [3.987, 1.839, 23.84], [0.172, 1.851, 22.322], [1.747, 3.516, 19.789], [2.916, 2.585, 16.298], [9.556, 3.599, 22.027], [4.368, 8.888, 18.728], [1.579, 7.097, 21.833], [0.457, 8.725, 20.066], [5.715, 8.845, 20.229], [2.972, 8.853, 20.197], [6.827, 7.099, 21.828], [9.585, 5.324, 18.623], [9.554, 7.1, 22.021], [0.433, 5.348, 20.183], [1.582, 3.602, 21.84], [8.085, 7.1, 23.41], [2.835, 0.092, 23.418], [7.06, 0.107, 19.685], [2.903, 5.13, 19.372], [6.829, 3.607, 21.824], [1.852, 0.112, 19.696], [3.986, 8.842, 23.843], [8.178, 1.844, 19.886], [9.232, 8.85, 23.836], [8.082, 0.099, 23.407], [6.826, 0.1, 21.821], [8.419, 0.139, 18.041], [5.655, 5.483, 20.12], [9.555, 0.102, 22.023], [4.299, 0.092, 22.022], [3.16, 7.354, 18.166], [5.546, 1.636, 15.543], [4.304, 3.596, 22.03], [2.835, 7.091, 23.419], [5.714, 1.82, 20.078], [4.524, 5.525, 18.205], [8.082, 3.599, 23.41], [9.693, 8.85, 18.297], [5.417, 8.845, 22.31], [0.39, 1.885, 20.205], [5.615, 3.838, 18.133], [0.414, 0.113, 18.33], [1.579, 0.104, 21.833], [4.303, 7.093, 22.028], [0.529, 6.952, 18.122], [6.792, 5.35, 23.789], [0.76, 4.835, 15.66], [0.173, 5.35, 22.318], [5.422, 5.346, 22.316], [2.838, 3.592, 23.423], [9.651, 1.823, 18.469], [8.485, 6.962, 18.111], [0.534, 6.856, 14.069], [5.725, 7.24, 18.085], [0.606, 3.491, 18.124], [7.145, 9.109, 15.09], [3.139, -0.192, 18.104], [4.003, 5.752, 16.273], [1.785, 6.99, 16.001], [3.929, 2.478, 14.182], [1.459, 2.666, 14.078], [7.072, 6.331, 14.464], [7.572, 0.606, 15.91], [6.452, 6.037, 12.348], [4.519, 1.737, 17.792], [3.219, 4.279, 12.489], [5.852, -0.222, 18.022], [8.96, 7.722, 14.589], [5.507, 7.561, 15.532], [0.81, 4.73, 13.196], [9.886, 8.776, 16.31], [8.49, 3.667, 18.204], [4.579, 7.43, 12.952], [7.853, 7.748, 11.702]]}, "notes_on_the_results": {"known_limit": "Where our DFT code holds a lanthanide's 4f shell in the core, it uses pslibrary's PAW files with an added f projector. That projector was set by agreement with VASP, so a repeat in VASP isn't wholly independent. "}, "run_times": ["melt and quench of 2 cells with the learned potential PET-MAD, 64 runs (164 atoms): 2,612 to 6,873 s each on 4 vCPUs (AMD EPYC, Intel Xeon).", "r²SCAN relaxation in our DFT code, 126 runs (164 atoms): 172 to 1,145 s each on 16 vCPUs (AMD EPYC, Intel Xeon).", "HSE06 single point in our DFT code, 4 runs (164 atoms): 485 to 807 s each on 16 vCPUs (AMD EPYC, Intel Xeon)."]}